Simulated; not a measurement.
{"formula": "Cs2Cd2SnTe4", "space_group": "C2/m", "property": "spin–orbit splittings at the band edges", "method": {"name": "r²SCAN with spin–orbit coupling", "program": "dft", "known_error": "In our tests on 11 semiconductors with no atom heavier than tellurium, r²SCAN's split-off energies were typically 5% under the measured ones (in Carrier and Wei, arXiv:cond-mat/0403409), while its gaps are usually too narrow, and its spin splittings have had only one test against measurement (Sakano et al., arXiv:1205.3005)."}, "notes": ["The bands, and so the gap, were made self-consistent with spin–orbit coupling, with no atom moved.", "The crystal has an inversion, which with time reversal keeps every level twofold, so no band's spins are split.", "Coordinates of k are in the reciprocal axes of the conventional cell.", "The remaining notes are on the crystal's structure and ground state.", "Without spin–orbit coupling, a narrow gap in r²SCAN+rVV10 of a compound of Sb, Te, Hg or Tl can be too wide as well as too narrow."], "values": {"r²SCAN_gap_without_the_coupling_eV": 1.12, "r²SCAN_gap_with_the_coupling_eV": 1.08, "valence_top_at": "near k = (1, 0.22, −0.5)", "conduction_bottom_at": "zone-boundary point k = (0, 0, 0.5)", "valence_spin_splitting_meV": 0, "valence_spin_splitting_coefficient_α_eV_Å": 0, "conduction_spin_splitting_meV": 0, "conduction_spin_splitting_coefficient_α_eV_Å": 0}, "structure": {"cell": {"a": 17.202, "b": 4.672, "c": 8.894, "beta": 108.55}, "sites": [["Cs", "4i", 0.129, 0, 0.5559], ["Cd", "4i", 0.3313, 0, 0.0256], ["Sn", "2a", 0, 0, 0], ["Te", "4i", 0.2001, 0, 0.1752], ["Te", "4i", 0.4877, 0, 0.241]], "relaxed_in": "r²SCAN+rVV10", "starting_structure": "a calculated one from the Alexandria database"}, "ground_state": {"method": "r²SCAN+rVV10", "program": "dft", "energy_above_hull_meV_per_atom": 19, "magnetic_order": "none"}, "notes_on_the_results": {"notes": ["Without the coupling, neither edge is a threefold level that lies clear of the other bands, so no split-off energy is given."]}, "run_times": {"this_property": ["r²SCAN single point, 2 runs (9 atoms): 13 s (36 k-points) and 31 s (135 k-points) on 4 vCPUs (Intel Xeon).", "r²SCAN single point with band energies, 2 runs (9 atoms, 36 k-points): 27 s (bands at 22 k-points) and 41 s (bands at 65 k-points) on 4 vCPUs (Intel Xeon).", "r²SCAN+SOC single point with band energies (9 atoms, 36 k-points, with a search for the band edges over many further k-points): 23 s on 16 vCPUs (Intel Xeon).", "Together these used 14 vCPU-minutes."]}}